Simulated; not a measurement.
{"formula": "Ni3Pd3Sn2", "space_group": "Pmmm", "property": "electric field gradients and quadrupole couplings", "method": {"name": "r²SCAN", "program": "our DFT code", "known_error": "In our tests on 74 crystals, 83 quadrupole couplings of various elements lay typically 10% from the measured ones, and within 25% four times in five, though small ones can be far off."}, "notes": ["The gradients are for atoms at rest. Vzz is the tensor's principal value of largest size. A coupling is the size of eQVzz/h, for the isotope's tabulated quadrupole moment Q (Stone, IAEA, INDC(NDS)-0833, 2021). A site's number counts its element's sites in the structure's order.", "Spin–orbit coupling is left out, which can move the gradients at and beside Sn. In our tests it moved some heavy elements' by next to nothing, and Bi's in Bi₂Se₃ by over half."], "caution": "Some of these results are doubtful; see the notes after them.", "values": {"sites": {"Ni1": {"Vzz_1e21_V_per_m2": -3.88, "asymmetry": 0.57, "Vzz_axis": "along b", "isotope": "61Ni", "quadrupole_coupling_size_MHz": 15.2, "highest_NQR_line_MHz": 8.0}, "Ni2": {"Vzz_1e21_V_per_m2": -4.05, "asymmetry": 0.08, "Vzz_axis": "along b", "isotope": "61Ni", "quadrupole_coupling_size_MHz": 15.8, "highest_NQR_line_MHz": 7.93}, "Ni3": {"Vzz_1e21_V_per_m2": -3.95, "asymmetry": 0.6, "Vzz_axis": "along a", "isotope": "61Ni", "quadrupole_coupling_size_MHz": 15.5, "highest_NQR_line_MHz": 8.19}, "Pd1": {"Vzz_1e21_V_per_m2": -7.95, "asymmetry": 0.28, "isotope": "105Pd", "quadrupole_coupling_size_MHz": 127, "highest_NQR_line_MHz": 37.5}, "Pd2": {"Vzz_1e21_V_per_m2": -7.83, "asymmetry": 0.15, "isotope": "105Pd", "quadrupole_coupling_size_MHz": 125, "highest_NQR_line_MHz": 37.3}, "Sn": {"Vzz_1e21_V_per_m2": -0.57, "asymmetry": 0.78}}}, "structure": {"cell": {"a": 3.877, "b": 3.882, "c": 7.628}, "sites": [["Ni", "1a", 0, 0, 0], ["Ni", "1c", 0, 0, 0.5], ["Ni", "1f", 0.5, 0.5, 0], ["Pd", "1h", 0.5, 0.5, 0.5], ["Pd", "2r", 0, 0.5, 0.2392], ["Sn", "2s", 0.5, 0, 0.2425]], "relaxed_in": "r²SCAN", "starting_structure": "a guess, made by putting other elements into another crystal's structure, and relaxing or resizing it with learned potentials"}, "ground_state": {"method": "r²SCAN", "program": "our DFT code", "energy_above_hull_meV_per_atom": 63, "magnetic_order": "none"}, "notes_on_the_results": {"notes": ["By Löwdin's projections, Ni1's d orbitals hold 8.94 electrons, and dxy + dx²−y² − (dxz + dyz)/2 − dz² is −0.01, with z along the axis of Vzz; Ni2's d orbitals hold 8.94 electrons, and dxy + dx²−y² − (dxz + dyz)/2 − dz² is −0.02, with z along the axis of Vzz; Ni3's d orbitals hold 8.93 electrons, and dxy + dx²−y² − (dxz + dyz)/2 − dz² is −0.01, with z along the axis of Vzz. These counts move charge from anions to cations, so they compare only between sites with like neighbours, and to about 0.03 electron. A positive imbalance makes Vzz more positive, but uneven p orbitals, which aren't counted, often outweigh it.", "The gradient at Pd1 and Pd2 is what is left of large parts that cancel. In our repeats of gradients over 0.3 × 10²¹ V/m² that passed our other checks, our DFT code's and VASP's sizes differed by over a quarter at 3 of 36 sites of Pd and 12 of 55 of Pt.", "The gradient at Ni1, Ni2 and Ni3 is less sure than the known error says. In our repeats of gradients over 0.3 × 10²¹ V/m² that passed our other checks, our DFT code's and VASP's sizes differed by over a quarter at 17 of 48 sites of Ni and 12 of 44 of Ir, against 4% of all others.", "At Pd1, Pd2 and Sn, a coarser mesh of k-points may change the gradient by up to a quarter, or by 0.04 × 10²¹ V/m² where it is small."]}, "run_times": {"this_property": ["Our DFT code, r²SCAN single point with electric field gradients, 2 runs (8 atoms): 21 s (1,584 k-points) and 35 s (3,468 k-points) on 16 vCPUs (AMD EPYC).", "Our DFT code, r²SCAN single point (8 atoms, 800 k-points): 59 s on 4 vCPUs (AMD EPYC).", "Together these used 19 vCPU-minutes."]}}